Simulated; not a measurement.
{"formula": "CaSc2GaO", "space_group": "P4/mmm", "property": "plasma frequency and Fermi velocity", "method": {"name": "r²SCAN", "program": "The DFT code and BoltzTraP2 26.3.1", "known_error": "In our tests on 28 metals, its plasma frequencies missed the measured ones by 13% in the median and were mostly too high, most of all in the magnets Fe and FeSn, at 1.7 and 2.6 times the measured."}, "notes": ["BoltzTraP2 interpolated the bands from 220 irreducible k-points. The sums over the Fermi surface are at 300 K, without spin–orbit coupling. The plasma frequency is Drude's, unscreened. All electrons are taken to have one mean free path λ, which isn't calculated. Correlations that make electrons heavier are left out."], "structure": {"cell": {"a": 4.4, "c": 4.6}, "sites": [["Ca", "1a", 0, 0, 0], ["Sc", "2e", 0, 0.5, 0.5], ["Ga", "1c", 0.5, 0.5, 0], ["O", "1b", 0, 0, 0.5]], "relaxed_in": "r²SCAN", "starting_structure": "a calculated one from the Alexandria database"}, "values": {"plasma_frequency_eV": 2.84, "rms_fermi_velocity_1e5_m_per_s": 3.53, "resistivity_times_mean_free_path_1e-16_ohm_m2": 21.7, "lowest_plasma_frequency_eV": 2.29, "highest_plasma_frequency_eV": 3.08, "resistivity_times_mean_free_path_along_best_axis_1e-16_ohm_m2": 18.1, "resistivity_times_mean_free_path_along_worst_axis_1e-16_ohm_m2": 35.7}, "ground_state": {"method": "r²SCAN", "program": "dft", "energy_above_hull_meV_per_atom": 80, "magnetic_order": "none"}, "notes_on_the_results": {"notes": ["The plasma frequency is 3.08 eV in the ab plane and 2.29 along c, with a root mean square of 2.84. On their own k-mesh, these sums have 0.44 states per eV and atom at the Fermi level.", "The resistivity times λ is 18.1 × 10⁻¹⁶ Ω m² in the ab plane and 35.7 along c, with a harmonic mean of 21.7."]}, "run_times": {"this_property": ["r²SCAN single point with band energies, 3 runs (5 atoms, 490 k-points): from 9 s (bands at 90 k-points) to 9 s (bands at 320 k-points) on 4 vCPUs (AMD EPYC), summing to 27 s.", "BoltzTraP2, band interpolation and Boltzmann transport, 2 runs (5 atoms, 3 bands): 3 s (90 irreducible k-points) and 3 s (220 irreducible k-points) on 4 vCPUs (Intel Xeon).", "Together these used 2.2 vCPU-minutes."]}}